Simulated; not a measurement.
{"formula": "Zr6Co16Si7", "space_group": "Fm-3m", "property": "magnetic moments under pressure", "method": {"name": "r²SCAN, from cells of slightly less and more volume with the shape and atoms relaxed, at 0 K", "program": "dft", "known_error": "In our tests of r²SCAN on three strongly magnetic metals, the net moment's fall with pressure was within 12% of the measured one in two of them, but three times too small in YFe₂, and in 29 crystals whose d ln m/d ln V was 1 or more, another meta-GGA found no magnetic order in half, and typically differed by a factor of two in the rest."}, "notes": ["The remaining notes are on the crystal's structure and ground state.", "r²SCAN can give a metal moments that are too large, or that the real one lacks, and can choose the wrong order."], "values": {"log_moment_slope_with_log_volume": 2.5, "hydrostatic_bulk_modulus_GPa": 193}, "structure": {"cell": {"a": 11.376}, "sites": [["Zr", "24e", 0.291, 0, 0], ["Co", "32f", 0.12, 0.12, 0.12], ["Co", "32f", 0.3265, 0.3265, 0.3265], ["Si", "4a", 0, 0, 0], ["Si", "24d", 0, 0.25, 0.25]], "relaxed_in": "r²SCAN", "starting_structure": "a calculated one from the Materials Project"}, "ground_state": {"method": "r²SCAN", "program": "dft", "energy_above_hull_meV_per_atom": 0, "magnetic_order": "antiferromagnetic"}, "notes_on_the_results": {"notes": ["With 2% less and more volume (steps of 0.02 in ln V), and the shape and atoms relaxed, in the same magnetic order, the pressure changes by +4.05 and −3.68 GPa, which is a bulk modulus of 193 GPa.", "The integral of the spin density's size, which is 0.66 μB per atom, changes by −5.01% when squeezed and by +4.98% when stretched, so d ln m/d ln V is 2.50."]}, "run_times": {"this_property": ["r²SCAN relaxation in a fixed cell, 3 runs (29 atoms, 6×6×6 k-mesh, spin-polarised): from 58 s (2 steps) to 2.0 min (4 steps) on 16 vCPUs (AMD EPYC), summing to 4.8 min."]}}